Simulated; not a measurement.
{"series": "On NiCl₂(10-14), a reagent hands one CH₃ to one Ni atom, and leaves with one of the surface's halogen atoms", "what_changes": "the reagent", "about": "These values are gathered from the members' own records, and the series may have further members that aren't given here. A pair of members is compared in the methods that have both. The methods disagree on it if two put it in opposite orders, each by more than any stated margin, and it's otherwise too close to tell if one is within that margin. Signs are counted likewise. A percentage is null where the mean size is within the margin. Agreement between methods doesn't show that they're right.", "quantities": [{"quantity": "the adsorption energy, in eV", "methods_and_checks": ["A model of a step in thermal atomic layer etching. Materials and reagents are varied systematically, so this pair needn't be a known or workable etch. A star marks what is bound to the surface. Each gas is the one written molecule, though some would condense or form dimers, as those of Al and Ga do strongly. Plane-wave PAW DFT on slabs in the DFT code, with no zero-point terms. A learned potential proposed the structures, r²SCAN+rVV10 converged them, and any other method is a single point on those. This sort missed our check against the temperatures at which chlorosilanes begin to exchange Cl for F on fluoride powders, which tests only an order. Over 14 cases, the path's highest point over the free reagent in r²SCAN+rVV10 put 16 of 22 like pairs (73%) in the measured order, where the mark was 75% and chance gives 50%. No other reagent or sort of surface was tested. Si(CH₃)₄, which doesn't react, lay above SiCl₄ on 5 of the 5 fluorides that have both values, where the mark was 5 of 6. No single step's measured barrier was found. RPBE has no dispersion term, so can put a state that dispersion binds, as it does a large adsorbed molecule, far too high. The methods' agreement is therefore also counted without it. A search with twice the effort and another seed led DFT to a highest saddle or a product over 0.1 eV lower in 8 of 28 repeated cases (by up to 1.19 eV), and to another sort of outcome in 3. On bare oxides alone, it found a lower one in 4 of 7. "], "members": [{"member": "Al(CH₃)₃", "note": "Cl* + Al(CH₃)₃ → CH₃* + AlCl(CH₃)₂. The gas is bound as an adduct, by its Al to the surface's Cl. The gap all but closes on the way. Its own record lists a doubt.", "r²SCAN+rVV10": -1.25, "HSE06-D3(BJ)": -1.17, "rev-vdW-DF2": -1.01, "RPBE": 0.06}, {"member": "Ga(CH₃)₃", "note": "Cl* + Ga(CH₃)₃ → CH₃* + GaCl(CH₃)₂. The gas is bound as an adduct, by its Ga to the surface's Cl. The gap all but closes on the way. Its own record lists a doubt.", "r²SCAN+rVV10": -0.87, "HSE06-D3(BJ)": -0.78, "rev-vdW-DF2": -0.67, "RPBE": 0.41}, {"member": "Zn(CH₃)₂", "note": "Cl* + Zn(CH₃)₂ → CH₃* + ZnCl(CH₃). The gap all but closes on the way. Its own record lists a doubt.", "r²SCAN+rVV10": -0.71, "HSE06-D3(BJ)": -0.63, "rev-vdW-DF2": -0.53, "RPBE": 0.28}], "agreement": {"margin": 0.03, "all methods but RPBE": {"on_each_member's_sign": {"agree": 3, "disagree": 0}, "on_each_pair's_order": {"agree": 3, "disagree": 0}}, "all methods": {"on_each_member's_sign": {"agree": 0, "disagree": 3}, "on_each_pair's_order": {"agree": 2, "disagree": 1}}, "HSE06-D3(BJ) against r²SCAN+rVV10": {"on_each_member's_sign": {"agree": 3, "disagree": 0}, "on_each_pair's_order": {"agree": 3, "disagree": 0}, "mean_difference": 0.0833, "mean_absolute_difference_as_percent_of_the_mean_size": 8.8, "mean_absolute_difference_in_changes_between_members_as_percent_of_their_mean_size": 1.9}, "rev-vdW-DF2 against r²SCAN+rVV10": {"on_each_member's_sign": {"agree": 3, "disagree": 0}, "on_each_pair's_order": {"agree": 3, "disagree": 0}, "mean_difference": 0.207, "mean_absolute_difference_as_percent_of_the_mean_size": 21.9, "mean_absolute_difference_in_changes_between_members_as_percent_of_their_mean_size": 11.1}, "RPBE against r²SCAN+rVV10": {"on_each_member's_sign": {"agree": 0, "disagree": 3}, "on_each_pair's_order": {"agree": 2, "disagree": 1}, "mean_difference": 1.19, "mean_absolute_difference_as_percent_of_the_mean_size": 126.5, "mean_absolute_difference_in_changes_between_members_as_percent_of_their_mean_size": 59.3}}}, {"quantity": "the reaction energy, in eV", "methods_and_checks": ["A model of a step in thermal atomic layer etching. Materials and reagents are varied systematically, so this pair needn't be a known or workable etch. A star marks what is bound to the surface. Each gas is the one written molecule, though some would condense or form dimers, as those of Al and Ga do strongly. Plane-wave PAW DFT on slabs in the DFT code, with no zero-point terms. A learned potential proposed the structures, r²SCAN+rVV10 converged them, and any other method is a single point on those. This sort missed our check against the temperatures at which chlorosilanes begin to exchange Cl for F on fluoride powders, which tests only an order. Over 14 cases, the path's highest point over the free reagent in r²SCAN+rVV10 put 16 of 22 like pairs (73%) in the measured order, where the mark was 75% and chance gives 50%. No other reagent or sort of surface was tested. Si(CH₃)₄, which doesn't react, lay above SiCl₄ on 5 of the 5 fluorides that have both values, where the mark was 5 of 6. No single step's measured barrier was found. RPBE has no dispersion term, so can put a state that dispersion binds, as it does a large adsorbed molecule, far too high. The methods' agreement is therefore also counted without it. A search with twice the effort and another seed led DFT to a highest saddle or a product over 0.1 eV lower in 8 of 28 repeated cases (by up to 1.19 eV), and to another sort of outcome in 3. On bare oxides alone, it found a lower one in 4 of 7. "], "members": [{"member": "Al(CH₃)₃", "note": "Cl* + Al(CH₃)₃ → CH₃* + AlCl(CH₃)₂. The gap all but closes on the way. The surface after is in the lowest form that was found with the ligand on that atom, and not the path's own. In r²SCAN+rVV10 another spin of the surface lies within 0.3 eV, which the other methods didn't calculate and may prefer. r²SCAN+rVV10 chose that product, and in rev-vdW-DF2 and RPBE the path's own is lower. Its own record lists a doubt.", "r²SCAN+rVV10": 0.59, "rev-vdW-DF2": 0.3, "RPBE": 0.52}, {"member": "Ga(CH₃)₃", "note": "Cl* + Ga(CH₃)₃ → CH₃* + GaCl(CH₃)₂. The gap all but closes on the way. The surface after is in the lowest form that was found with the ligand on that atom, and not the path's own. In r²SCAN+rVV10 another spin of the surface lies within 0.3 eV, which the other methods didn't calculate and may prefer. r²SCAN+rVV10 chose that product, and in rev-vdW-DF2 and RPBE the path's own is lower. Its own record lists a doubt.", "r²SCAN+rVV10": 0.83, "rev-vdW-DF2": 0.52, "RPBE": 0.74}, {"member": "Zn(CH₃)₂", "note": "Cl* + Zn(CH₃)₂ → CH₃* + ZnCl(CH₃). The gap all but closes on the way. The surface after is in the lowest form that was found with the ligand on that atom, and not the path's own. In r²SCAN+rVV10 another spin of the surface lies within 0.3 eV, which the other methods didn't calculate and may prefer. r²SCAN+rVV10 chose that product, and in rev-vdW-DF2 and RPBE the path's own is lower. Its own record lists a doubt.", "r²SCAN+rVV10": 0.8, "rev-vdW-DF2": 0.52, "RPBE": 0.73}], "agreement": {"margin": 0.03, "all methods but RPBE": {"on_each_member's_sign": {"agree": 3, "disagree": 0}, "on_each_pair's_order": {"agree": 2, "disagree": 0, "too_close_to_tell": 1}}, "all methods": {"on_each_member's_sign": {"agree": 3, "disagree": 0}, "on_each_pair's_order": {"agree": 2, "disagree": 0, "too_close_to_tell": 1}}, "rev-vdW-DF2 against r²SCAN+rVV10": {"on_each_member's_sign": {"agree": 3, "disagree": 0}, "on_each_pair's_order": {"agree": 2, "disagree": 0, "too_close_to_tell": 1}, "mean_difference": -0.293, "mean_absolute_difference_as_percent_of_the_mean_size": 39.6, "mean_absolute_difference_in_changes_between_members_as_percent_of_their_mean_size": 12.5}, "RPBE against r²SCAN+rVV10": {"on_each_member's_sign": {"agree": 3, "disagree": 0}, "on_each_pair's_order": {"agree": 2, "disagree": 0, "too_close_to_tell": 1}, "mean_difference": -0.0767, "mean_absolute_difference_as_percent_of_the_mean_size": 10.4, "mean_absolute_difference_in_changes_between_members_as_percent_of_their_mean_size": 8.3}}}]}